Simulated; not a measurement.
{"formula": "SrBiO2Br", "space_group": "Cmcm", "property": "point defect", "of": {"defect": "La on Sr's site"}, "method": {"name": "r²SCAN supercell at one k-point, searched from several starting structures in PBEsol, corrected for its size, and set against HSE06's band edges", "program": "VASP 6.6.1, with our DFT code for the band edges and the permittivity, and pydefect 0.10.1 for the correction"}, "notes": ["Charges from +1 to −1 were calculated, in a supercell of 60 atoms whose images lie 11.3 Å apart. There, at one mean-value k-point, away from Γ, VASP relaxed nine defect structures with PBEsol, and then, with r²SCAN, the best at each charge that the defect held. A relaxation stops, often at its first step in the second functional, once it is predicted to gain under 4 meV more in the first or 8 meV in the second, and that gain is counted. One that runs out of steps may have up to 50 meV left. The size correction (after Kumagai and Oba) uses a static permittivity of 9.1 to 16.6 by axis.", "Where La has a partly filled d or f shell, its levels are less sure, since r²SCAN misplaces such a shell.", "Only the nearest neighbours are listed, so longer bonds may be left out. In such a compound of Bi, HSE06's gap may be too wide as well as too narrow, and the levels' depths err with it. The edges' error also passes into the formation energies of charged states, and of those with a shallow or localised carrier.", "The remaining notes are on the crystal's structure and ground state.", "With spin–orbit coupling a gap in r²SCAN is usually too narrow, so it needn't be nearer the real one than the gap without."], "values": {"host_band_gap_eV": 4.25, "stable_charges": [1, 0], "further_charges_may_be_stable": true, "transition_levels": [{"charges": "+1/0", "above_valence_band_eV": 3.55, "below_conduction_band_eV": 0.7, "kind": "electron localised at the defect"}], "formation_energy_with_fermi_level_at_valence_band_top_eV": {"+1": -2.08, "0": 1.48, "-1": 5.89}, "formation_energy_with_fermi_level_in_mid_gap_eV": 0.05, "growth_for_these_energies": {"favours_the_defect": "most", "chemical_potentials_from_elements_at_0_K_eV": {"La": -5.75, "Sr": -4.21}, "in_equilibrium_with": ["elemental Bi", "solid LaOBr from the Materials Project", "solid LaBi₂O₄Br (structure by analogy)"]}, "unpaired_electrons": {"+1": 0, "0": 1}, "capture_of_a_carrier": {"charge_before": 0, "captures": "hole", "zero_phonon_line_eV": 3.55, "relaxation_energy_eV": 1.27, "mean_phonon_energy_meV": 39, "huang_rhys_factor": 32.8, "classical_barrier_to_nonradiative_capture_eV": 1.02, "emission_peak_if_radiative_eV": 2.27, "emission_width_at_300_K_eV": 0.66}}, "structure": {"cell": {"a": 5.8, "b": 12.925, "c": 5.674}, "sites": [["Sr", "4c", 0, 0.1029, 0.25], ["Bi", "4c", 0, 0.4217, 0.25], ["O", "8e", 0.268, 0, 0], ["Br", "4c", 0, 0.7555, 0.25]], "relaxed_in": "r²SCAN", "starting_structure": "a measured one from the Crystallography Open Database"}, "ground_state": {"method": "r²SCAN", "program": "our DFT code", "energy_above_hull_meV_per_atom": 0, "magnetic_order": "none"}, "notes_on_the_results": {"notes": ["Aligned by the mean electrostatic potential, HSE06's valence-band top lies 0.45 eV below r²SCAN's, and its conduction-band bottom 0.17 eV above r²SCAN's, whose gap is 3.63 eV with the supercell's settings. These values leave out spin–orbit coupling, which narrows the ground state's gap by 0.23 eV. Unless it is said below, a deep level stays put while those edges move, so its depth changes by that edge's shift.", "At the level (+1/0) the electron is localised on a single Bi (one with 4 O neighbours). Its energy is taken from the orbital that it fills, in the distorted cell with that orbital empty, since r²SCAN would spread it out, and moves with the conduction-band bottom from r²SCAN to HSE06. It isn't known whether the defect can turn negative, since no starting structure put a second electron into the first one's distortion.", "At a charge of +1, it has 4 O at 2.37 Å and 4 Br at 3.34 to 3.47 Å, where Sr had 4 O at 2.49 Å and 4 Br at 3.38 to 3.51 Å. At a charge of 0 the defect has the localised electron. 62% of its orbital is on one Bi, with 15% in all on two O nearby. The Bi's 4 bonds to O, of 2.18 to 2.25 Å, lengthen by between 0.00 and 0.39 Å. The Bi moves 0.24 Å relative to those neighbours.", "At a charge of −1 it or the atoms near it can rearrange, but the best such structure that was found misses being stable by 0.16 eV where it comes nearest: it has 4 O at 2.20 to 2.49 Å and 4 Br at 3.47 to 3.52 Å, where Sr had 4 O at 2.49 Å and 4 Br at 3.38 to 3.51 Å.", "At a charge of 0 the defect can capture a hole from the valence-band top, which frees 3.55 eV. The atoms then move, by 4.7 amu^½ Å in mass-weighted distance, and give 1.27 eV to phonons, so the emission peaks at 2.27 eV. Of that relaxation, 0.30 eV is the correction for the cell's size, mostly for the ions' polarisation beyond it. The motion and its forces are only those within the cell. By the forces that set off that motion, the phonons' mean energy is 39 meV, and so the Huang–Rhys factor is 33. That makes the band 0.52 eV wide at half its height in the cold, and 0.66 eV at 300 K. The two states' parabolas cross 1.0 eV up, which is the classical barrier to capture without light. Any error in HSE06's gap passes into these energies. Stiff modes rule the phonons' mean energy, so the Huang–Rhys factor is a lower bound. The hole is taken from its band's edge, though by this method it first traps itself in this crystal, by perhaps 0.29 eV, which would lower the zero-phonon line by as much. In our tests in GaN, this method's emission peaks were 0.15 to 0.9 eV too low.", "By this method an electron also traps itself in the perfect crystal, by 0.17 eV, so no more than the rest of its depth binds it to the defect.", "Br₂ and O₂ are taken as no richer than at 1000 K and 1 bar, and all else is at 0 K. With the Fermi level less than 2.08 eV above the valence-band top its energy is below zero, so it would form until it had pushed the Fermi level back.", "The remaining notes are on the crystal's structure and ground state.", "Without spin–orbit coupling, a wide gap in r²SCAN of an oxide of Bi is typically within about 10% of the measured edge of absorption."], "on_the_method": {"known_error": "Twenty donors' levels were 0.15 eV from measured ones on average, but the seven deeper than 0.1 eV were 0.4 off and the worst 1.4; formation energies were 0.5 eV off for Schottky and Frenkel pairs, nearly all in halides, and a like calculation of neutral oxygen vacancies was 0.8 eV off."}}, "run_times": {"this_property": ["Our DFT code, r²SCAN single point (10 atoms, 48 k-points): 7 s on 4 vCPUs (AMD EPYC).", "Our DFT code, HSE06 single point with band energies (10 atoms, 36 k-points, bands at 2 k-points): 43 s on 16 vCPUs (Intel Xeon).", "Our DFT code, r²SCAN single point with band energies (10 atoms, 90 k-points, bands at 4 k-points): 9 s on 4 vCPUs (Intel Xeon).", "Our DFT code, r²SCAN DFPT Γ-point phonons, permittivity and Born charges with their ground state (10 atoms, 48 k-points, further k-points of its own for the field's response): 22 s on 16 vCPUs (AMD EPYC).", "pydefect, finite-size charge corrections, 17 runs: 2 to 4 s each on 4 vCPUs (AMD EPYC), summing to 39 s.", "Its runs, timed or not, include those on the perfect crystal, and any on an element, but not those behind its hull of competing phases."]}}